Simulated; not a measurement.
{"formula": "TmAs", "space_group": "Fm-3m", "property": "relaxed structure and ground state", "method": {"name": "PBE", "program": "VASP 6.6.1", "in_general": "The crystal is relaxed with density functional theory in VASP, a plane-wave PAW code, using PBE, a GGA functional, with spin. DFT starts from a learned potential's guess (PET-MAD or PET-OMat) where that lies near the starting structure, and from the starting structure too where the guess goes far. A few collinear magnetic orders are tried wherever a moment survives, and the relaxation keeps the starting symmetry unless such an order lowers it. All this is at 0 K, for perfectly ordered crystals, without zero-point energy, spin–orbit coupling, a Hubbard U or long-range dispersion forces. VASP gives the energies, forces and stresses, and our own optimiser moves the atoms and the cell, with the stress corrected for the finite cutoff.", "caveats": ["Holding 4f in the core can leave false steps in formation energy against La and Lu, which keep it in the valence. We haven't measured them in PBE. A frozen 4f shell overstates the lanthanides' contraction. In our r²SCAN tests against measured cells, insulators' volumes were typically 2% too large with Pr or Nd and 1 to 2% too small with Dy to Tm, against 0.5% too large with Y, La or Lu.", "Our PAW files hold the 4f electrons of Tm in the core, as those of a trivalent ion, so its 4f moments and levels are left out unless a method treats that shell by name."]}, "notes": ["Tm is calculated as trivalent, with its 4f electrons held in the core, so their moment and levels are left out.", "Holding 4f in the core can leave false steps in formation energy against La and Lu, which keep it in the valence. We haven't measured them in PBE. A frozen 4f shell overstates the lanthanides' contraction. In our r²SCAN tests against measured cells, insulators' volumes were typically 2% too large with Pr or Nd and 1 to 2% too small with Dy to Tm, against 0.5% too large with Y, La or Lu."], "structure": {"cell": {"a": 5.74}, "sites": [["Tm", "4a", 0, 0, 0], ["As", "4b", 0.5, 0.5, 0.5]], "relaxed_in": "PBE", "starting_structure": "a measured one from the Crystallography Open Database", "before_relaxation": {"space_group": "Fm-3m", "cell": {"a": 5.711}, "sites": [["Tm", "4a", 0, 0, 0], ["As", "4b", 0.5, 0.5, 0.5]]}}, "values": {"volume_Å3_per_atom": 23.64, "density_g_per_cm3": 8.57, "formation_energy_eV_per_atom": -1.511, "band_gap_eV": 0.0, "magnetic_order_without_4f_moments": "none"}, "measured": ["Measured at an unlisted temperature: a = 5.711 Å (Wyckoff, Crystal Structures, volume 1, 1963; COD 9008750). The relaxed volume is 1.5% larger."], "notes_on_the_results": {"notes": ["Relaxed TmAs: space group Fm-3m, 2 atoms in the primitive cell, 23.64 Å³ per atom, 8.57 g/cm³", "Neighbours: Tm has 6 As at 2.87 Å [TmAs₆ octahedron]. As has 6 Tm at 2.87 Å.", "Formation energy: −1.511 eV per atom, from hcp Tm (space group P6_3/mmc) and grey As (space group R-3m).", "Magnetism: no moments. No lower state came from starting with parallel spins. Tm's 4f moment is left out, since its 4f electrons are held in the core.", "Band gap (PBE): none, so it is a metal. Its electrons could fill whole bands, but these overlap the next by at least 1.00 eV. The density of states at the Fermi level, averaged over about 0.1 eV, is 0.11 per eV per atom."]}, "run_times": {"this_calculation": ["VASP, PBE single point, 3 runs (2 atoms, light settings): from 4 s (1,024 k-points) to 8 s (1,024 k-points, spin-polarised) on 16 vCPUs (Intel Xeon), summing to 19 s.", "The learned potential PET-OMat, finite-difference Hessian to precondition DFT's relaxation, 2 runs (2 atoms): 7 to 9 s each on 4 vCPUs (AMD EPYC).", "VASP, PBE relaxation, 2 runs (2 atoms, 2 steps): 9 s (1,024 k-points) and 15 s (13×13×13 k-mesh) on 16 vCPUs (Intel Xeon).", "VASP, PBE single point with band energies (2 atoms, 1,024 k-points, bands at 96 k-points): 21 s on 16 vCPUs (AMD EPYC).", "Together these used 18 vCPU-minutes."]}}